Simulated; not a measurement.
{"material": "amorphous Sn₇₆Ga₂₄ oxide", "family": "amorphous oxide semiconductors", "design": {"base": "Sn", "second": "Ga", "second_percent": 24, "third": null, "third_percent": 0, "fourth": null, "fourth_percent": 0}, "nominal_atomic_percent": {"Ga": 8.33, "O": 65.28, "Sn": 26.39}, "method": "The learned potential PET-MAD-S 1.6 cooled 6 melts of about 98 atoms (starting temperature 3300 to 3800 K) at 73 to 85 K/ps, with its pressure corrected to DFT's, to 45% of their starting temperature, and then to 300 K in a few ps. r²SCAN+rVV10 then relaxed each glass's atoms and volume at 0 K. Springs kept the hot anions from pairing. So fast a quench leaves more disorder than a real glass has, and the composition may really crystallise or unmix. VASP then calculated the cells in r²SCAN+rVV10 at one k-point, without spin. A learned potential proposes how the ions follow a strain or a field, and directions in which it slides are pinned. That can leave one cell's modulus a fifth too high. The moduli are Voigt's averages, an upper bound. Neighbours are counted within 1.32 times the cation's usual distance to its three nearest anions, and their means are over the cations. The mean bond length averages each kind of bond's median. The formation energy is from the elements' crystals and molecules, with no correction. The electrons' responses are plain r²SCAN's. The spectrum is of independent electrons on a finer mesh, with the empty bands raised by HSE06's shift. Tauc's line is fitted where α is 30,000 to 200,000 per cm, and no gap is given where it ends well below the cells' lowest transitions. The index is at 633 nm, from ε∞ in a finite field, with that spectrum's dispersion.", "check_against_measurements": {"summary": "Against measurements on dense films and bulk glasses of oxides and oxynitrides, this method's mean error, and its root-mean-square error in a change, were: density 1% low and 5% (45 cases); Young's modulus 18% low and 21% (29 cases); index 1% high and 3% (34 cases); dielectric constant κ 3% low and 37% (76 cases); Tauc gap 13% low and 23% (31 cases, and 1 with no value). Over amorphous materials of all sorts, they were 1% high and 2% for 50 bond lengths, and 1% high and 13% for 53 coordination numbers. No formation energy or thermal conductivity was compared.", "properties": {"density": {"bar": "met", "least_change_taken_as_resolved": "12%"}, "Young's modulus": {"bar": "missed, with an error in a change of 21% (23% among films), against a bar of 11% and 64% for predicting no change", "least_change_taken_as_resolved": "26%"}, "refractive index": {"bar": "missed, with an error in a change of 4.1% among films, against a bar of 3.5% and 19% for predicting no change", "least_change_taken_as_resolved": "7%"}, "dielectric constant κ": {"bar": "missed, with an error in a change of 37% (45% among films), against a bar of 15% and 90% for predicting no change", "least_change_taken_as_resolved": "57%"}, "mean bond length": {"bar": "missed, with an error in a change of 2.7% among films, against a bar of 2% and 22% for predicting no change", "least_change_taken_as_resolved": "4%"}, "mean coordination number": {"bar": "missed, with an error in a change of 13% (15% among films), against a bar of 10% and 69% for predicting no change", "least_change_taken_as_resolved": "17%"}}}, "density_g_per_cm3": {"mean": 6.347, "standard_error": 0.061, "cells": 6}, "youngs_modulus_gpa": {"mean": 133.629, "standard_error": 8.136, "cells": 6}, "static_dielectric_constant": {"mean": 14.187, "standard_error": 0.245, "cells": 4}, "mean_coordination": {"mean": 5.652, "standard_error": 0.061, "cells": 6}, "mean_bond_length_angstrom": {"mean": 2.035, "standard_error": 0.002, "cells": 6}, "formation_energy_ev_per_atom": {"mean": -1.791, "standard_error": 0.007, "cells": 6}, "neighbours": {"Ga": {"O": {"number": 4.812, "median_distance_angstrom": 1.907}}, "O": {"Ga": {"number": 0.602, "median_distance_angstrom": 1.907}, "Sn": {"number": 2.401, "median_distance_angstrom": 2.068}}, "Sn": {"O": {"number": 5.91, "median_distance_angstrom": 2.068}}}, "run_times": ["melt and quench on the learned potential PET-MAD-S 1.6 (with VASP's single points, to correct its pressure), 6 runs (98 atoms): 1,861 to 5,890 s each on 16 vCPUs (AMD EPYC).", "r²SCAN+rVV10 relaxation in VASP, 6 runs (98 atoms): 491 to 3,114 s each on 16 vCPUs (AMD EPYC, Intel Xeon).", "r²SCAN response to a field in VASP, 4 runs (98 atoms): 1,209 to 3,885 s each on 16 vCPUs (AMD EPYC, Intel Xeon).", "r²SCAN+rVV10 force constants in VASP, 4 runs (98 atoms): 1,051 to 1,939 s each on 16 vCPUs (AMD EPYC).", "r²SCAN+rVV10 elastic constants in VASP, 6 runs (98 atoms): 1,574 to 3,312 s each on 16 vCPUs (AMD EPYC, Intel Xeon).", "HSE06 levels in VASP, 4 runs (98 atoms): 263 to 392 s each on 16 vCPUs (AMD EPYC, Intel Xeon).", "r²SCAN optical spectrum in VASP, 4 runs (98 atoms): 1,097 to 1,161 s each on 16 vCPUs (AMD EPYC, Intel Xeon)."]}